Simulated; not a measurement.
{"formula": "YMg2Sn", "space_group": "P4/mmm", "property": "electric field gradients and quadrupole couplings", "method": {"name": "r²SCAN", "program": "dft", "known_error": "In our tests on 74 crystals, 83 quadrupole couplings of various elements lay typically 10% from the measured ones, and within 25% four times in five, though small ones can be far off."}, "notes": ["The gradients are for atoms at rest. Vzz is the tensor's principal value of largest size. A coupling is the size of eQVzz/h, for the isotope's tabulated quadrupole moment Q (Stone, IAEA, INDC(NDS)-0833, 2021).", "Spin–orbit coupling is left out, which can move the gradients at and beside Sn. In our tests it moved some heavy elements' by next to nothing, and Bi's in Bi₂Se₃ by over half."], "caution": "Some of these results are doubtful; see the notes after them.", "values": {"sites": {"Y": {"Vzz_1e21_V_per_m2": 0.92, "asymmetry": 0.0}, "Mg": {"Vzz_1e21_V_per_m2": -1.11, "asymmetry": 0.68, "Vzz_axis": "at right angles to c", "isotope": "25Mg", "quadrupole_coupling_size_MHz": 5.32, "highest_NQR_line_MHz": 1.48}, "Sn": {"Vzz_1e21_V_per_m2": 16.4, "asymmetry": 0.0}}}, "structure": {"cell": {"a": 4.5, "c": 4.724}, "sites": [["Y", "1a", 0, 0, 0], ["Mg", "2e", 0, 0.5, 0.5], ["Sn", "1c", 0.5, 0.5, 0]], "relaxed_in": "r²SCAN", "starting_structure": "a calculated one from the Alexandria database"}, "ground_state": {"method": "r²SCAN", "program": "dft", "energy_above_hull_meV_per_atom": 44, "magnetic_order": "none"}, "notes_on_the_results": {"notes": ["At Y and Sn, a coarser mesh of k-points may change the gradient by up to a quarter, or by 0.04 × 10²¹ V/m² where it is small."]}, "run_times": {"this_property": ["r²SCAN single point with electric field gradients (4 atoms, 10,368 k-points): 7 s on 16 vCPUs (AMD EPYC).", "r²SCAN single point with electric field gradients (4 atoms, 3,888 k-points): 21 s on 4 vCPUs (AMD EPYC).", "Together these used 3.3 vCPU-minutes."]}}